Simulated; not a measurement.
{"formula": "Rb2Li14Pb3O14", "space_group": "Immm", "property": "point defect", "of": {"defect": "Rb on Li's site", "site": ["Li", "16o", 0.2273, 0.344, 0.1345]}, "method": {"name": "r²SCAN supercell at one k-point, searched from several starting structures in PBEsol, relaxed in VASP, given its energies by single points in our DFT code, corrected for its size, and set against HSE06's band edges", "program": "VASP 6.6.1 for the supercells' structures, with our DFT code for their energies, our DFT code for the band edges and the permittivity, and pydefect 0.10.1 for the correction", "known_error": "This sort of defect wasn't checked systematically, but donors' levels deeper than 0.1 eV were 0.4 eV from measured ones on average, and anion vacancies' 0.6 eV, and localised holes were up to 0.8 eV too deep; formation energies were 0.5 eV off for Schottky and Frenkel pairs, nearly all in halides, and a like calculation of neutral oxygen vacancies was 0.8 eV off. All those tests but the oxygen vacancies' had VASP's energies for the supercells, and not our DFT code's. The cells weren't relaxed again in our DFT code, which would usually change the energies only slightly. A capture's relaxation and emission peak are more sensitive to that."}, "notes": ["The remaining notes are on the crystal's structure and ground state.", "The gap in r²SCAN is typically 20 to 30% too narrow, by our tests."], "caution": "Some of these results are doubtful; see the notes after them.", "structure": {"cell": {"a": 7.27, "b": 7.958, "c": 12.837}, "sites": [["Rb", "4e", 0.2671, 0, 0], ["Li", "4g", 0, 0.3421, 0], ["Li", "8l", 0, 0.3547, 0.2688], ["Li", "16o", 0.2273, 0.344, 0.1345], ["Pb", "2c", 0.5, 0.5, 0], ["Pb", "4i", 0, 0, 0.228], ["O", "4f", 0.2048, 0.5, 0], ["O", "8l", 0, 0.187, 0.3728], ["O", "8l", 0, 0.2184, 0.1289], ["O", "8m", 0.2915, 0, 0.2497]], "relaxed_in": "r²SCAN", "starting_structure": "a calculated one from the Materials Project"}, "values": {"host_band_gap_eV": 3.42, "stable_charges": [2, 1, 0], "transition_levels": [{"charges": "+2/+1", "above_valence_band_eV": null, "below_conduction_band_eV": null}, {"charges": "+1/0", "above_valence_band_eV": 1.07, "below_conduction_band_eV": 2.36, "kind": "hole localised at the defect"}], "formation_energy_with_fermi_level_at_valence_band_top_eV": {"+2": null, "+1": 1.25, "0": 2.31, "-1": 5.8}, "formation_energy_with_fermi_level_in_mid_gap_eV": 2.31, "growth_for_these_energies": {"favours_the_defect": "most", "chemical_potentials_from_elements_at_0_K_eV": {"Rb": -1.47, "Li": -2.42}, "in_equilibrium_with": ["solid Rb₂Li₂PbO₄ from Alexandria", "solid Li₂O from the Materials Project"]}, "opposite_growth": {"chemical_potentials_from_elements_at_0_K_eV": {"Rb": -1.99, "Li": -2.41}, "in_equilibrium_with": ["solid Li₄PbO₄ from the Materials Project", "solid Li₈PbO₆ from the Materials Project"], "adds_to_formation_energy_eV": 0.53}, "unpaired_electrons": {"+2": null, "+1": 1, "0": 0}, "capture_of_a_carrier": {"charge_before": 1, "captures": "electron", "zero_phonon_line_eV": 2.36, "relaxation_energy_eV": 1.03, "mean_phonon_energy_meV": 57, "huang_rhys_factor": 18.3, "classical_barrier_to_nonradiative_capture_eV": 0.42, "emission_peak_if_radiative_eV": 1.32, "emission_width_at_300_K_eV": 0.64}}, "ground_state": {"method": "r²SCAN", "program": "our DFT code", "energy_above_hull_meV_per_atom": 0, "magnetic_order": "none"}, "notes_on_the_results": {"notes": ["Charges from +4 to −2 were calculated, in a supercell of 132 atoms whose images lie 10.8 Å apart. There, at one mean-value k-point, away from Γ, VASP relaxed 26 defect structures with PBEsol, and then, with r²SCAN, the best at each charge that the defect held. A relaxation stops, often at its first step in the second functional, once it is predicted to gain under 4 meV more in the first or 8 meV in the second, and that gain is counted. One that runs out of steps may have up to 50 meV left. The size correction (after Kumagai and Oba) uses a static permittivity of 8.5 to 14.4 by axis. Of three sites it is on the one that is lowest at a charge of 0, by 0.31 and 0.39 eV in PBEsol. Its other charges were started only there, and on another site its levels may differ.", "Aligned by the mean electrostatic potential, HSE06's valence-band top lies 0.65 eV below r²SCAN's, and its conduction-band bottom 0.22 eV above r²SCAN's, whose gap is 2.55 eV with the supercell's settings. These values leave out spin–orbit coupling, which widens the ground state's gap by 0.02 eV. Unless it is said below, a deep level stays put while those edges move, so its depth changes by that edge's shift.", "The formation energies and levels are from single points in our DFT code with r²SCAN, at the same k-point, on the structures that VASP relaxed: the perfect cell's and the defect's at charges of +2, +1, 0, −1 and −2, and also as the trapped hole distorts it. The elements' energies are our DFT code's too, as the chemical potentials are. The structures, the spins, the orbitals that decide which states count and the relaxation that follows a capture are VASP's. So are r²SCAN's own gap and band edges above, and the energy by which the perfect crystal traps a carrier, which therefore compares only roughly with the energies here.", "At the level (+1/0) the hole is localised on a single O (one with 3 Li, 1 Pb and 2 Rb neighbours). Its energy is taken from the orbital that it empties, in the distorted cell with that orbital filled, since r²SCAN would spread it out, and moves with the valence-band top from r²SCAN to HSE06. No negative state was found to be stable in the gap (though the crossing (0/−1) lies only 0.06 eV inside the conduction band).", "At a charge of 0, it has 4 O at 2.50 to 2.77 Å, 3 Li at 2.53 to 2.87 Å and 1 Rb at 2.89 Å, where Li had 4 O at 1.93 to 2.13 Å and 2 Li at 2.39 to 2.82 Å (of which 1 O is now 3.39 Å away), and lies 1.4 Å off the site, and one Rb atom has moved 1.1 Å away from the defect's site. At a charge of +2, it has 5 O at 2.60 to 3.02 Å and 4 Li at 2.85 to 3.13 Å, where Li had 4 O at 1.93 to 2.13 Å and 3 Li at 2.39 to 2.48 Å, and lies 1.0 Å off the site, and one O atom has moved 1.7 Å away from the defect's site, and two O have formed a bond of 1.52 Å. At a charge of +1 the defect has the localised hole. 81% of its orbital is on one O, with 7% on another O nearby. The first O's 3 bonds to Li, of 1.92 Å, lengthen by between 0.06 and 0.11 Å, its bond to Pb, of 2.13 Å, lengthens by 0.15 Å, and its 2 bonds to Rb, of 3.15 to 3.39 Å, lengthen by between 0.00 and 0.23 Å.", "At a charge of −2 it or the atoms near it can rearrange, but the best such structure that was found misses being stable by 0.22 eV where it comes nearest: it has 5 O at 2.54 to 2.92 Å, 5 Li at 2.56 to 3.09 Å and 1 Pb at 3.04 Å, where Li had 4 O at 1.93 to 2.13 Å, 4 Li at 2.39 to 2.82 Å and 1 Pb at 2.93 Å, and lies 0.4 Å off the site, and 2 O atoms have moved 0.8 to 0.9 Å away from the defect's site.", "At a charge of +1 the defect can capture an electron from the conduction-band bottom, which frees 2.36 eV. The atoms then move, by 3.1 amu^½ Å in mass-weighted distance, and give 1.03 eV to phonons, so the emission peaks at 1.32 eV. Of that relaxation, 0.33 eV is the correction for the cell's size, mostly for the ions' polarisation beyond it. The motion and its forces are only those within the cell. By the forces that set off that motion, the phonons' mean energy is 57 meV, and so the Huang–Rhys factor is 18. That makes the band 0.57 eV wide at half its height in the cold, and 0.64 eV at 300 K. The two states' parabolas cross 0.42 eV up, which is the classical barrier to capture without light. Any error in HSE06's gap passes into these energies. Stiff modes rule the phonons' mean energy, so the Huang–Rhys factor is a lower bound. The electron is taken from its band's edge, though by this method it first traps itself in this crystal, by 0.41 eV, which would lower the zero-phonon line by as much. In our tests in GaN, this method's emission peaks were 0.15 to 0.9 eV too low.", "By this method a hole also traps itself in the perfect crystal, by 0.61 eV, so no more than the rest of its depth binds it to the defect.", "These numbers aren't settled, and are only for information. With the Fermi level at the valence-band top, the formation energy came out at 9.39 eV at a charge of −2.", "O₂ is taken as no richer than at 1000 K and 1 bar, and all else is at 0 K. The supercell's shape and volume were held, and the strain around this Rb reaches its images, so the formation energies may be too high or too low.", "By this method, but for the move of the valence-band top to HSE06's, the last hole at a charge of +2 is bound hardly more deeply, if at all, than one that traps itself in the perfect crystal, which gains 0.61 eV with its self-interaction avoided. So it may belong or pass to the host, and that charge may not be stable. The charge +1 came out stable by no more than this method's error, so it may not be stable at all. An electron that might trap itself beside it wasn't sought. This Rb has no valence electron left to give once the defect's charge is 0, so at +2 the further holes are on the host's atoms. Only the nearest neighbours are listed, so longer bonds may be left out. In such a compound of Pb, HSE06's gap may be too wide as well as too narrow, and the levels' depths err with it. The edges' error also passes into the formation energies of charged states, and of those with a shallow or localised carrier.", "With two or more holes, this defect may have a lower structure than the search found, since the atoms around it can then bond or move in more ways than were tried. So the values that this is likeliest to change aren't given, and the others are for the structures that were found."]}, "run_times": {"this_property": ["Our DFT code, r²SCAN single point (33 atoms, 32 k-points): 19 s on 4 vCPUs (AMD EPYC).", "Our DFT code, HSE06 single point with band energies (33 atoms, 32 k-points, bands at 2 k-points): 2.3 min on 16 vCPUs (AMD EPYC).", "Our DFT code, r²SCAN single point with band energies (33 atoms, 4×4×4 k-mesh, bands at 4 k-points): 7 s on 16 vCPUs (AMD EPYC).", "Our DFT code, r²SCAN DFPT Γ-point phonons, permittivity and Born charges with their ground state (33 atoms, 48 k-points, further k-points of its own for the field's response): 89 s on 16 vCPUs (AMD EPYC).", "pydefect, finite-size charge corrections, 39 runs: 2 to 12 s each on 4 vCPUs (AMD EPYC), summing to 2.5 min.", "Our DFT code, r²SCAN single point, 7 runs (132 atoms, 1 k-point): from 34 s to 1.9 min (spin-polarised, charged cell) on 4 vCPUs (Intel Xeon), summing to 7.5 min.", "Our DFT code, r²SCAN single point with band energies (33 atoms, 4×4×4 k-mesh, bands at 14 k-points): 33 s on 4 vCPUs (Intel Xeon).", "Its runs, timed or not, include those on the perfect crystal, and any on an element, but not those behind its hull of competing phases."]}}